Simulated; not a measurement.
{"formula": "Zr3Te4", "space_group": "P6_3/m", "property": "optical response and colour of a metal", "method": {"name": "r²SCAN+rVV10", "program": "dft", "known_error": "In our tests on 21 metals, its reflectance near 633 nm missed the measured one by 4 percentage points in the median, but by 19 to 28 in copper, TiN and AuAl₂, and in an earlier test by 38 in VN."}, "notes": ["The spectrum is that of independent particles, without local fields or spin–orbit coupling. The free electrons' damping isn't calculated, but taken as 0.1 eV. The transitions between bands are smeared by 0.1 eV, and their lifetimes, which would smooth peaks and dips, are left out.", "A reflectance is a flat surface's at normal incidence, and the colour is that of its mirror reflection in daylight. They and ε are means over polarisations. The film is free-standing and has that mean ε, and the sunlight is AM1.5G. The sphere is far smaller than the wavelength, and a value for a range is a mean over photon energy. The dip is the lowest clear local minimum from 390 to 750 nm, and its place is only rough.", "The lowest plasmon is taken as the first energy at which ε₁ rises through zero with an ε₂ under 2, or under 5 if that zero is sharp. The strongest peak of energy loss can lie far higher. Over 8 eV ε₁ often grazes zero, so the plasmon can be many eV wide, and another zero could have counted. Its energy hasn't been tested against measurement."], "structure": {"cell": {"a": 11.056, "c": 3.973}, "sites": [["Zr", "6h", 0.4906, 0.1267, 0.25], ["Te", "2c", "1/3", "2/3", 0.25], ["Te", "6h", 0.3442, 0.2913, 0.25]], "relaxed_in": "r²SCAN+rVV10", "starting_structure": "a guess, made by putting other elements into another crystal's structure, and relaxing or resizing it with learned potentials"}, "values": {"unscreened_plasma_energy_of_free_electrons_eV": 1.71, "least_unscreened_plasma_energy_over_polarisations_eV": 1.4, "polarisation_of_plasmon_and_onset": "across c", "lowest_plasmon_eV": 17.17, "interband_onset_eV": null, "reflectance_percent": {"450 nm": 31, "550 nm": 33, "633 nm": 35, "650 nm": 34}, "permittivity_at_633_nm": {"ε1": 5.2, "ε2": 9.6}, "dip_in_reflectance": {"wavelength_nm": 720, "reflectance_percent": 32}, "interband_ε2": {"0.5 eV": 39, "0.75 eV": 31, "1 eV": 32, "1.25 eV": 11, "1.5 eV": 8.5, "2 eV": 9.9, "3 eV": 6.8, "5 eV": 8.7}, "colour_CIELAB": {"L*": 64, "a*": 3, "b*": 4, "C*": 5}, "sunlight_absorbed_by_an_opaque_piece_percent": 58, "daylight_through_a_10_nm_film_percent": 46, "width_of_hyperbolic_range_eV": 0.0, "absorption_of_a_small_sphere_in_water_um2_per_um3": {"400 to 700 nm": 17, "700 to 1350 nm": 11}, "mean_interband_ε2_from_800_to_2500_nm": 24}, "ground_state": {"method": "r²SCAN+rVV10", "program": "dft", "energy_above_hull_meV_per_atom": 1, "magnetic_order": "none"}, "notes_on_the_results": {"notes": ["The free electrons' plasma energy is 1.71 eV (1.8 across c and 1.4 along c). The plasmon is given for light polarised across c, where the crystal conducts best. That polarisation's ε₁ first rises through zero at 0.29 eV, but with an ε₂ of 57 that is too damped to count as a plasmon. The lowest zero that is sharp, or has little loss, is the plasmon at 17.17 eV.", "Up to 8 eV, the mean ε₂ of the transitions between bands has local peaks of 10 at 2.0 eV and 9.0 at 4.4 eV. For light polarised across c, the ε₂ of the transitions between bands is already over 1 at 0.3 eV, the lowest energy that is looked at, so no onset is given. A clear window, in which it stays under 1 just above the plasmon, is looked for only where the plasmon lies under 5 eV.", "At 633 nm, depending on the polarisation, it reflects 33% across c and 40% along c, a contrast of 8 points by the unrounded values.", "Between 0.5 and 5 eV, a small sphere of it in water absorbs with its most prominent peak at 1.45 eV, where its cross-section for each volume is 16 μm² per μm³ and ε is −1.6 + 7.7i for the polarisation that absorbs most. By 5 eV that cross-section has risen further, to 42. The sphere's plasmon needs ε₁ near −3.5 and a small ε₂.", "From 6.62 eV to 7.18 eV, ε₁ is negative for one polarisation and positive for another, and that is the widest of several such stretches. But to count as hyperbolic it has to be larger in size than ε₂ in both, and no such range is 0.05 eV wide. Within that stretch it comes nearest at 6.81 eV, where ε is −1.0 + 8.0i across c and 0.69 + 5.5i along c."]}, "run_times": {"this_property": ["r²SCAN+rVV10 single point with independent-particle optics (14 atoms, 176 k-points, 144 empty bands): 91 min on 16 vCPUs (AMD EPYC)."]}}